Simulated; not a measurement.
{"formula": "RhSbAs", "space_group": "P2_1/c", "property": "relaxed structure and formation energy", "method": {"name": "r²SCAN", "program": "dft", "known_error": "On compounds other than oxides and halides in our tests, it missed measured formation enthalpies by 0.06 eV per atom and volumes by 1.6% on average. Its competing phases and elements may have used any of our builds. Put on one zero, their energies agreed within 0.13 meV per atom in nine of ten, but about one magnetic run in fifty ended in another state."}, "notes": ["A learned potential took the relaxation's first steps, and DFT finished it. No distortion of lower symmetry was looked for, except any that an order of spins or orbitals brings, so the crystal may be unstable against one.", "The values with spin–orbit coupling rest on a further run, with no atom moved. All the others leave it out.", "The hull is built from a list of measured and predicted phases of these elements, in the same method. Most of those were relaxed by a learned potential and then loosely by DFT, which in a few left the potential's cell as it was.", "In our tests the cohesive energies of 22 transition metals missed by 0.4 eV per atom on average, and a compound carries its elements' errors in proportion.", "The formation energy is relative to fcc Rh, rhombohedral Sb and black As (not its usual form).", "Our list of phases has no other structure of this formula, so none was compared.", "The relaxed crystal is itself among the listed phases, one from the Materials Project."], "caution": "Some of these results are doubtful; see the notes after them.", "values": {"formation_energy_eV_per_atom": -0.561, "energy_above_hull_meV_per_atom": 0, "cohesive_energy_eV_per_atom": 4.18, "band_gap_eV": 0.41, "gap_is_direct": false, "least_direct_gap_eV": 0.5, "density_g_per_cm3": 8.41, "volume_Å3_per_atom": 19.73, "magnetic_order": "none", "formation_energy_with_spin_orbit_eV_per_atom": -0.558, "band_gap_with_spin_orbit_eV": 0.38, "least_direct_gap_with_spin_orbit_eV": 0.48, "dimensions_of_bonding": 3, "is_polar": false, "nearest_neighbours_Å": {"Rh–As": 2.45, "Rh–Sb": 2.65}, "neighbours": {"Rh": "3 As (2 at 2.45 and 1 at 2.47 Å), 3 Sb (1 at 2.65, 1 at 2.66 and 1 at 2.67 Å) and 1 Rh at 2.91 Å", "Sb": "3 Rh (1 at 2.65, 1 at 2.66 and 1 at 2.67 Å) and 2 As at 2.67 and 3.30 Å [1 more As at 3.45 Å]", "As": "3 Rh (2 at 2.45 and 1 at 2.47 Å) and 2 Sb at 2.67 and 3.30 Å"}, "shortest_distances_of_other_pairs_Å": {"Sb–Sb": 3.53}, "lowest_mixture_of_other_formulas": [{"formula": "RhAs2", "space_group": "P2_1/c", "share_of_atoms": 0.5, "formation_energy_eV_per_atom": -0.568, "structure_is_from": "the Materials Project"}, {"formula": "RhSb2", "space_group": "P2_1/c", "share_of_atoms": 0.5, "formation_energy_eV_per_atom": -0.505, "structure_is_from": "the Materials Project"}], "energy_above_that_mixture_meV_per_atom": -24}, "measured": ["Measured: band gap 0.4 eV (ceramic, 300 to 500 K, approximate thermal gap, sintered sample, resistivity vs temperature).", "Measured: band gap 0.4 eV (ceramic, 300 to 500 K, thermal gap, approximate, resistivity vs temperature).", "Measured: density 8.55 g/cm³ (arsenopyrite, 298 K)."], "structure": {"cell": {"a": 6.384, "b": 6.352, "c": 6.433, "beta": 114.83}, "sites": [["Rh", "4e", 0.2152, 0.008, 0.2062], ["Sb", "4e", 0.3445, 0.6285, 0.134], ["As", "4e", 0.1524, 0.1368, 0.8252]], "relaxed_in": "r²SCAN", "before_relaxation": {"source": "a calculated one from the Materials Project", "space_group": "P2_1/c", "cell": {"a": 6.384, "b": 6.351, "c": 6.433, "beta": 114.76}, "sites": [["Rh", "4e", 0.2152, 0.008, 0.206], ["Sb", "4e", 0.3447, 0.629, 0.1337], ["As", "4e", 0.1522, 0.1368, 0.8251]]}}, "notes_on_the_results": {"notes": ["With a gap as narrow as this crystal's, r²SCAN can put the wrong valley lowest, as it does in Ge.", "Through its 3 As, Rh shares an edge with 1 Rh, and corners with 4 Rh (Rh–As–Rh 126 to 129°). That count leaves out Sb.", "No moments survive from a start with parallel spins.", "The band gap is indirect, from a point near k = (0.35, 0, 0.27) to a point near k = (0.45, 0.46, −0.48). The least direct gap lies at a point near k = (0.4, 0.47, −0.53). Here k is in the reciprocal axes of the conventional cell.", "In r²SCAN, a gap as narrow as this crystal's is often half the real one, or less."]}, "run_times": {"relaxation_and_ground_state": ["The learned potential PET-MAD, first guess at the structure, which DFT may not use (12 atoms): 11 s on 4 vCPUs (AMD EPYC).", "r²SCAN single point, 4 runs (12 atoms): from 10 s (48 k-points) to 20 s (40 k-points, spin-polarised) on 4 vCPUs, summing to 59 s.", "r²SCAN relaxation (12 atoms, 72 k-points, 7 steps): 16 s on 4 vCPUs (AMD EPYC 9R45).", "r²SCAN single point with band energies (12 atoms, 90 k-points, bands at 181 k-points): 15 s on 16 vCPUs (Intel Xeon).", "r²SCAN single point with band energies, 4 runs (12 atoms, 90 k-points): from 9 s (bands at 26 k-points) to 29 s (bands at 63 k-points) on 4 vCPUs, summing to 70 s.", "r²SCAN single point with band energies (12 atoms, 90 k-points, bands at 17 k-points): 3 s on one H100 GPU.", "r²SCAN+SOC single point with band energies (12 atoms, 48 k-points, bands at 16 k-points): 53 s on 4 vCPUs (Intel Xeon Platinum 8488C).", "Together these used 18 vCPU-minutes and 3 s of an H100."]}}